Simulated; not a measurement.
{"property": "energy of a planar fault", "host": "BP", "host_structure": "zinc-blende", "fault": "shifted antiphase boundary on (1 1 0)", "series": ["The shifted antiphase boundary on (1 1 0) in zinc-blende crystals", "Planar faults in zinc-blende BP"], "definition": "The energy is the excess over the perfect crystal, for each unit of the fault's area. The two elements change places across the boundary, and one side is shifted by 1/4[1 -1 2], so that as built no like atoms bond.", "method": "r²SCAN, with plane waves and PAW, in a periodic cell of 76 atoms with no vacuum, and two boundaries in its 61 Å. The learned potential PET-MAD relaxed 4 shaken starts, and 4 in cells doubled in the plane. r²SCAN relaxed the ideal structure, the potential's lowest and a shake of the best, with the atoms and the cell's third vector free. No atom was added or removed. The plane waves faded out smoothly about a cutoff of 300 eV, with Gaussian smearing of 0.01 eV, and energies are taken to zero width. It was relaxed on 8×6×1 k-points, and its energy is on 14×10×1. The DFT code's search for lower electronic states ran on each final structure, and included magnetic ones. HSE06, PBEsol and LDA repeated it as single points on r²SCAN's structures, at 300, 300 and 300 eV. The structures were scaled by 0.996 for PBEsol and 0.990 for LDA, which brings the pure host to that functional's own volume. HSE06 took the coarser mesh, and its energies add r²SCAN's change from that to the finer one. TASK gave band edges alone. There is no spin–orbit coupling, and no vibration or temperature. Neighbours are listed out to 2.40 Å, or to 1.22 times the nearest one's distance if that is more.", "known_errors": "Boundaries of this sort haven't been checked against measurements. Cells half as long again moved 14 faults' energies by 1.2 mJ/m² (0.5%) on average, and at most by 9 (2.5%). A search with about three times the starts changed none of 19 boundaries drawn at random.", "fault_energy_mJ_per_m2": {"r2SCAN": 1844, "HSE06": 1828, "PBEsol": 1773, "LDA": 1856}, "agreement": "The methods agree on the sign. They span 83, or 5% of their mean size.", "band_edges": {"about": "These are one-electron levels of the repeated cell, with no exciton. Each shift is from the perfect crystal's edge, aligned by the atoms' potentials midway between faults, and a narrowing over the gap means that the bands overlap. r²SCAN looked for the edges at the crystal's valleys and along lines of the plane's zone, and the other functionals took its best k-points, which are in the cell's first two reciprocal vectors. A share is a level's within 4 Å of a fault's middle, where 21% of the atoms lie. A level that the fault binds weakly or repels depends on the faults' spacing. A shift away from the gap comes from the repetition, and a lone fault has none. Against 12 measured falls of an exciton's energy at stacking faults, HSE06's narrowing had a median error of 23% (0.03 eV). It was within 15% for six of seven faults in 4H-SiC and 78% too large for the (4,1) fault, and 31 to 52% too small in GaN, ZnO and GaAs. Other boundaries' levels weren't checked. Cells half as long again moved five narrowings by 0.02 eV (14%) on average, and more than doubled 3C-SiC's, which is polar.", "HSE06": {"perfect_gap_eV": 1.96, "narrowing_eV": 0.168, "last_filled_level": {"shift_eV": 0.149, "share_near_a_fault": 0.79, "k_in_the_plane": [0.0, 0.0]}, "first_empty_level": {"shift_eV": -0.019, "share_near_a_fault": 0.29, "k_in_the_plane": [0.0, 0.167]}}, "r2SCAN": {"perfect_gap_eV": 1.41, "narrowing_eV": 0.175, "last_filled_level": {"shift_eV": 0.15, "share_near_a_fault": 0.8, "k_in_the_plane": [0.0, 0.0]}, "first_empty_level": {"shift_eV": -0.025, "share_near_a_fault": 0.34, "k_in_the_plane": [0.0, 0.167]}}, "TASK": {"perfect_gap_eV": 1.479, "narrowing_eV": 0.204, "last_filled_level": {"shift_eV": 0.156, "share_near_a_fault": 0.78, "k_in_the_plane": [0.0, 0.0]}, "first_empty_level": {"shift_eV": -0.048, "share_near_a_fault": 0.4, "k_in_the_plane": [0.0, 0.167]}}, "agreement_on_the_narrowing": "The methods agree on the sign. They span 0.036, or 20% of their mean size."}, "at_the_fault_r2SCAN": {"energy_for_each_cell_of_the_plane_meV": 1674.4, "area_of_that_cell_ang2": 14.55, "on_the_coarser_mesh_mJ_per_m2": 1844, "expansion_along_the_normal_ang": 0.268, "nearest_inequivalent_atoms": [{"element": "B", "height_ang": -4.15, "neighbours_ang": "4 P at 1.963", "bader_charge_e": 0.69}, {"element": "P", "height_ang": -4.14, "neighbours_ang": "4 B at 1.964", "bader_charge_e": -0.68}, {"element": "B", "height_ang": -2.56, "neighbours_ang": "3 P at 1.943, 1 P at 1.965", "bader_charge_e": 0.73}, {"element": "P", "height_ang": -2.55, "neighbours_ang": "1 B at 1.915, 2 B at 1.942, 1 B at 1.965", "bader_charge_e": -0.74}, {"element": "B", "height_ang": -1.03, "neighbours_ang": "1 P at 1.915, 2 P at 1.952, 1 P at 2.034", "bader_charge_e": 0.62}, {"element": "P", "height_ang": -1.0, "neighbours_ang": "1 B at 1.944, 2 B at 1.952, 1 B at 2.034", "bader_charge_e": -0.61}]}, "starts_on_the_coarser_mesh_r2SCAN": [{"start": "the ideal structure", "atoms": 76, "energy_mJ_per_m2": 1844, "sideways_move_from_the_ideal_ang": 0.04, "ended": "as the one given"}, {"start": "the potential's lowest", "atoms": 76, "energy_mJ_per_m2": 1844, "sideways_move_from_the_ideal_ang": 0.04}, {"start": "a shake of the best", "atoms": 76, "energy_mJ_per_m2": 1844, "sideways_move_from_the_ideal_ang": 0.04}], "perfect_crystal_r2SCAN": {"space_group": "F-43m (216)", "unstrained_cell_to_which_the_indices_refer": {"a_ang": 4.536, "b_ang": 4.536, "c_ang": 4.536, "alpha": 90.0, "beta": 90.0, "gamma": 90.0}, "bulk_modulus_at_fixed_shape_and_sites_GPa": 169, "unstrained_gap_eV": 1.41, "atoms": [{"element": "B", "neighbours_ang": "4 P at 1.964", "bader_charge_e": 0.68}, {"element": "P", "neighbours_ang": "4 B at 1.964", "bader_charge_e": -0.68}]}, "structure_r2SCAN": {"space_group": "Pmmn (59)", "cell_ang": [[3.208, 0.0, 0.0], [0.0, 4.536, 0.0], [0.0, 0.0, 61.482]], "atoms_ang": ["B 1.604 2.289 0.527", "P 0.000 3.423 0.527", "B 0.000 0.021 2.131", "P 1.604 1.155 2.131", "B 1.604 2.290 3.734", "P 0.000 3.424 3.735", "B 0.000 0.022 5.339", "P 1.604 1.156 5.338", "B 1.604 2.289 6.942", "P 0.000 3.423 6.943", "B 0.000 0.021 8.547", "P 1.604 1.156 8.546", "B 1.604 2.291 10.148", "P 0.000 3.421 10.151", "B 0.000 0.044 11.737", "P 1.604 1.139 11.741", "B 1.604 2.305 13.260", "P 0.000 3.418 13.295", "P 1.604 2.253 15.293", "B 0.000 3.365 15.328", "P 0.000 -0.005 16.847", "B 1.604 1.090 16.850", "P 1.604 2.250 18.437", "B 0.000 3.379 18.439", "P 0.000 -0.022 20.042", "B 1.604 1.113 20.041", "P 1.604 2.247 21.645", "B 0.000 3.381 21.646", "P 0.000 -0.021 23.250", "B 1.604 1.113 23.249", "P 1.604 2.247 24.852", "B 0.000 3.381 24.853", "P 0.000 -0.021 26.457", "B 1.604 1.113 26.457", "P 1.604 2.247 28.060", "B 0.000 3.381 28.061", "P 0.000 -0.020 29.664", "B 1.604 1.114 29.664", "P 1.604 2.247 31.268", "B 0.000 3.381 31.268", "P 0.000 -0.021 32.872", "B 1.604 1.113 32.872", "P 1.604 2.247 34.476", "B 0.000 3.381 34.475", "P 0.000 -0.021 36.079", "B 1.604 1.113 36.080", "P 1.604 2.247 37.684", "B 0.000 3.381 37.683", "P 0.000 -0.022 39.287", "B 1.604 1.113 39.288", "P 1.604 2.250 40.892", "B 0.000 3.379 40.890", "P 0.000 -0.005 42.482", "B 1.604 1.090 42.478", "P 1.604 2.253 44.036", "B 0.000 3.365 44.001", "B 1.604 2.305 46.069", "P 0.000 3.418 46.034", "B 0.000 0.044 47.591", "P 1.604 1.139 47.588", "B 1.604 2.291 49.180", "P 0.000 3.421 49.178", "B 0.000 0.021 50.782", "P 1.604 1.156 50.783", "B 1.604 2.289 52.387", "P 0.000 3.423 52.386", "B 0.000 0.022 53.990", "P 1.604 1.156 53.991", "B 1.604 2.290 55.594", "P 0.000 3.424 55.594", "B 0.000 0.021 57.198", "P 1.604 1.155 57.198", "B 1.604 2.289 58.802", "P 0.000 3.423 58.801", "B 0.000 0.021 60.405", "P 1.604 1.155 60.405"]}, "run_times": ["r²SCAN relaxation of the perfect crystal, in the DFT code (2 atoms): 7 s on 8 vCPUs (AMD EPYC).", "a search of a boundary's structures on the learned potential PET-MAD (76 atoms): 72 s on 16 vCPUs (AMD EPYC).", "r²SCAN relaxation of a fault, with single points of it and of the perfect crystal, in the DFT code (76 atoms): 794 s on 16 vCPUs (AMD EPYC 9755).", "HSE06 single points on r²SCAN's structures, in the DFT code (76 atoms): 294 s on 32 vCPUs (Intel Xeon).", "PBEsol search for the perfect crystal's volume, in the DFT code (2 atoms): 4 s on 8 vCPUs (AMD EPYC).", "PBEsol single points on r²SCAN's structures, in the DFT code, 2 runs (76 atoms): 46 to 116 s each on 16 vCPUs (Intel Xeon, Intel Xeon Platinum 8488C).", "LDA search for the perfect crystal's volume, in the DFT code (2 atoms): 3 s on 8 vCPUs (AMD EPYC).", "LDA single points on r²SCAN's structures, in the DFT code, 2 runs (76 atoms): 41 to 95 s each on 16 vCPUs (AMD EPYC 9755, Intel Xeon).", "TASK single points on r²SCAN's structures, in the DFT code, 2 runs (76 atoms): 118 to 225 s each on 16 vCPUs (Intel Xeon, Intel Xeon 6975P-C)."]}